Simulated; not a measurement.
{"series": "Capture at the (+1/0) level of Al on an anion's site, in several hosts", "what_changes": "the host", "about": "These values are gathered from the members' own records, and the series may have further members that aren't given here. A pair of members is compared in the methods that have both. The methods disagree on it if two put it in opposite orders, each by more than any stated margin, and it's otherwise too close to tell if one is within that margin. Signs are counted likewise. A percentage is null where the mean size is within the margin. Agreement between methods doesn't show that they're right.", "quantities": [{"quantity": "the level above the valence band, in eV", "methods_and_checks": ["DFT, in supercells of 120 to 224 sites, with the screened hybrid HSE06, r²SCAN with 1/ε∞ of exact exchange (DD-r²SCAN), the middle-range hybrid HISS and plain r²SCAN. Each has its own band edges and its own curves, along the line between the two charges' minima. A small v is a vacancy. HSE06's levels passed their lab check, missing 55 measured ones, mostly in Si, Ge and GaN, by 0.13 eV on average (10% of the gap), while HISS's and r²SCAN's failed it. HSE06's differences within a host missed by 0.14 eV, nearly their own mean size, its only three in oxides were about 0.4 eV too shallow, and no gate oxide or silicon nitride was checked."], "members": [{"member": "Al_As in zinc-blende AlAs", "note": "Its own record has further notes.", "HSE06": 0.75, "DD-r²SCAN": 0.84, "HISS": 0.94, "r²SCAN": 0.53}, {"member": "Al_N in wurtzite AlN", "note": "Its own record has further notes.", "HSE06": 3.52, "DD-r²SCAN": 4.08, "HISS": 4.06, "r²SCAN": 2.99}], "agreement": {"margin": 0.03, "all methods": {"on_each_member's_sign": {"agree": 2, "disagree": 0}, "on_each_pair's_order": {"agree": 1, "disagree": 0}}, "DD-r²SCAN against HSE06": {"on_each_member's_sign": {"agree": 2, "disagree": 0}, "on_each_pair's_order": {"agree": 1, "disagree": 0}, "mean_difference": 0.325, "mean_absolute_difference_as_percent_of_the_mean_size": 15.2, "mean_absolute_difference_in_changes_between_members_as_percent_of_their_mean_size": 17.0}, "HISS against HSE06": {"on_each_member's_sign": {"agree": 2, "disagree": 0}, "on_each_pair's_order": {"agree": 1, "disagree": 0}, "mean_difference": 0.365, "mean_absolute_difference_as_percent_of_the_mean_size": 17.1, "mean_absolute_difference_in_changes_between_members_as_percent_of_their_mean_size": 12.6}, "r²SCAN against HSE06": {"on_each_member's_sign": {"agree": 2, "disagree": 0}, "on_each_pair's_order": {"agree": 1, "disagree": 0}, "mean_difference": -0.375, "mean_absolute_difference_as_percent_of_the_mean_size": 17.6, "mean_absolute_difference_in_changes_between_members_as_percent_of_their_mean_size": 11.2}}}, {"quantity": "the mean of the two charges' relaxation energies, in eV", "methods_and_checks": ["DFT, in supercells of 120 to 224 sites, with the screened hybrid HSE06, r²SCAN with 1/ε∞ of exact exchange (DD-r²SCAN), the middle-range hybrid HISS and plain r²SCAN. Each has its own band edges and its own curves, along the line between the two charges' minima. A small v is a vacancy. These missed their lab check: 20 in HSE06, mostly in GaN, were too large by 0.17 eV on average (53% of their mean), as an offset and not a factor, though changes within a host were good to 28%."], "members": [{"member": "Al_As in zinc-blende AlAs", "note": "Its own record has further notes.", "HSE06": 0.3, "DD-r²SCAN": 0.3, "HISS": 0.34, "r²SCAN": 0.27}, {"member": "Al_N in wurtzite AlN", "note": "Its own record has further notes.", "HSE06": 0.77, "DD-r²SCAN": 0.82, "HISS": 0.83, "r²SCAN": 0.77}], "agreement": {"margin": 0.03, "all methods": {"on_each_member's_sign": {"agree": 2, "disagree": 0}, "on_each_pair's_order": {"agree": 1, "disagree": 0}}, "DD-r²SCAN against HSE06": {"on_each_member's_sign": {"agree": 2, "disagree": 0}, "on_each_pair's_order": {"agree": 1, "disagree": 0}, "mean_difference": 0.025, "mean_absolute_difference_as_percent_of_the_mean_size": 4.7, "mean_absolute_difference_in_changes_between_members_as_percent_of_their_mean_size": 10.6}, "HISS against HSE06": {"on_each_member's_sign": {"agree": 2, "disagree": 0}, "on_each_pair's_order": {"agree": 1, "disagree": 0}, "mean_difference": 0.05, "mean_absolute_difference_as_percent_of_the_mean_size": 9.3, "mean_absolute_difference_in_changes_between_members_as_percent_of_their_mean_size": 4.3}, "r²SCAN against HSE06": {"on_each_member's_sign": {"agree": 2, "disagree": 0}, "on_each_pair's_order": {"agree": 1, "disagree": 0}, "mean_difference": -0.015, "mean_absolute_difference_as_percent_of_the_mean_size": 2.8, "mean_absolute_difference_in_changes_between_members_as_percent_of_their_mean_size": 6.4}}}, {"quantity": "the classical barrier to capturing an electron, in eV, where the level is in the gap and the curves give one under 2.5", "methods_and_checks": ["DFT, in supercells of 120 to 224 sites, with the screened hybrid HSE06, r²SCAN with 1/ε∞ of exact exchange (DD-r²SCAN), the middle-range hybrid HISS and plain r²SCAN. Each has its own band edges and its own curves, along the line between the two charges' minima. A small v is a vacancy. These missed their lab check: half of 16 in HSE06 were 0.12 to 2.3 eV where the measured activation energy is under 0.09, so a high one doesn't show that the real capture is slow."], "members": [{"member": "Al_As in zinc-blende AlAs", "note": "Its own record has further notes. HSE06's, DD-r²SCAN's, HISS's and r²SCAN's rest on an extended curve."}, {"member": "Al_N in wurtzite AlN", "note": "Its own record has further notes. HSE06's, DD-r²SCAN's, HISS's and r²SCAN's rest on an extended curve."}]}, {"quantity": "the classical barrier to capturing a hole, in eV, where the level is in the gap and the curves give one under 2.5", "methods_and_checks": ["DFT, in supercells of 120 to 224 sites, with the screened hybrid HSE06, r²SCAN with 1/ε∞ of exact exchange (DD-r²SCAN), the middle-range hybrid HISS and plain r²SCAN. Each has its own band edges and its own curves, along the line between the two charges' minima. A small v is a vacancy. These missed their lab check: half of 16 in HSE06 were 0.12 to 2.3 eV where the measured activation energy is under 0.09, so a high one doesn't show that the real capture is slow."], "members": [{"member": "Al_As in zinc-blende AlAs", "note": "Its own record has further notes. HSE06's, DD-r²SCAN's and r²SCAN's rest on an extended curve.", "r²SCAN": 0.08}, {"member": "Al_N in wurtzite AlN", "note": "Its own record has further notes. HSE06's is over 2.5."}]}]}